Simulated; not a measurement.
{"formula": "Ag2ScGaS4", "space_group": "I-4", "property": "refractive index and optical absorption", "method": {"name": "r²SCAN by independent particles, moved to HSE06's gap, without excitons, local fields, phonons or spin–orbit coupling", "program": "dft", "known_error": "In our tests on 54 crystals with direct gaps over 1.2 eV, it missed the refractive index measured below the gap by 3% on average, while Abbe numbers were about a quarter too high, and absorption near the edge was often only half the measured."}, "notes": ["The onsets share the error of HSE06's gap. In our tests on 80 compounds of Cu or Ag, HSE06 missed the measured gap by 0.35 eV on average, and was usually too narrow.", "The remaining notes are on the crystal's structure and ground state.", "r²SCAN puts Cu's and Ag's filled d levels too high, so such a compound's gap is typically 0.6 to 1.1 eV too narrow, and can close."], "structure": {"cell": {"a": 5.739, "c": 11.105}, "sites": [["Ag", "2a", 0, 0, 0], ["Ag", "2c", 0, 0.5, 0.25], ["Sc", "2b", 0, 0, 0.5], ["Ga", "2d", 0, 0.5, 0.75], ["S", "8g", 0.2213, 0.2641, 0.6306]], "relaxed_in": "r²SCAN", "starting_structure": "a calculated one from the Alexandria database"}, "values": {"refractive_index_at_long_wavelengths": 2.4, "electronic_permittivity": 5.77, "refractive_index_at_589_nm": 2.57, "refractive_index_at_589_nm_by_polarisation": {"across c": 2.57, "along c": 2.56}, "birefringence_at_long_wavelengths": 0.017, "birefringence_at_589_nm": 0.013, "abbe_number": 11, "onset_of_direct_absorption_at_1_per_μm_eV": 3.15, "onset_above_band_gap_eV": 0.18, "onset_of_direct_absorption_at_10_per_μm_eV": 3.35, "direct_absorption_at_589_nm_per_μm": 0, "efficiency_of_an_ideal_solar_cell_0.5_μm_thick_by_direct_absorption_percent": 2.9}, "ground_state": {"method": "r²SCAN", "program": "dft", "energy_above_hull_meV_per_atom": 74, "magnetic_order": "none"}, "notes_on_the_results": {"notes": ["Every transition is moved up by 0.71 eV, which makes the least direct gap 3.11 eV, as in HSE06. The band gap in HSE06 is 2.97 eV, and without phonons nothing is absorbed between the two.", "The transition across r²SCAN's least direct gap, at Γ, is allowed: its Kane energy 2|p|²/m is 1.20 eV, as a mean over polarisations (0.00 across c and 3.6 along c).", "Some polarisation reaches 1 per μm at 3.11 eV, and at 3.23 eV all of them do, a spread of 0.12 eV. By axis, it is first reached at 3.23 eV across c and 3.11 eV along c.", "Up to 10 eV, the mean ε₂, smoothed by 0.1 eV, has peaks of 9.2 at 4.5 eV and 6.3 at 7.4 eV.", "Sunlight (AM1.5G) offers 2.1 mA/cm² above the band gap of 2.97 eV, of which a film 500 nm thick on a mirror, with no reflection at its front, absorbs 1.2 by direct transitions. With only the radiative loss of a perfect absorber with that gap, a film's efficiency would be 2.9%."]}, "run_times": {"this_property": ["HSE06 single point with band energies (8 atoms, 4×4×4 k-mesh, bands at 3 k-points): 17 s on 16 vCPUs (AMD EPYC).", "r²SCAN single point with independent-particle optics (8 atoms, 5×5×5 k-mesh, 83 bands, k·p interpolation between the k-points): 32 s on 4 vCPUs (AMD EPYC).", "r²SCAN single point with independent-particle optics (8 atoms, 5×5×5 k-mesh, 1 k-point for the optics, 20 empty bands): 17 s on 4 vCPUs (AMD EPYC).", "Together these used 7.8 vCPU-minutes."]}}